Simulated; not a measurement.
{"material": "amorphous Hf₀.₈Y₀.₂O₁.₁₆N₀.₅ on monolayer WSe₂", "family": "amorphous insulators on monolayer channels", "design": {"channel": "WSe2", "host": "Hf", "guest": "Y", "share": 0.2, "nitrogen": 0.3}, "what": "one periodic stack of partly crystallised Hf₀.₈Y₀.₂O₁.₁₆N₀.₅ and monolayer WSe₂, with two interfaces", "formula": "Hf36W12Y9H8N23O55Se24", "method": "A stack is periodic, with one perfect trigonal prismatic sheet of 12 formula units between the two faces of a film of the insulator. The film was melted and quenched alone by the learned potential PET-MAD, with every mass set to 25 u, and four hydrogens on each face, which extra anions balance (two H₂O in an oxide). Restraints kept it within 21 Å, the anions apart, and each hydrogen on an anion near its face. That potential, with D3's dispersion, laid the sheet on the film and set the stack's height. Then r²SCAN+rVV10 relaxed its atoms for up to about eight steps at Γ, and r²SCAN at one other k-point lined up the sheet and the film's middle by the potentials at their atoms. The insulator's edges are medians over 6 cells of the glass alone, which PET-MAD quenched and r²SCAN relaxed. They are from PBE0 with 1/ε∞ of exact exchange, in one snapshot of PET-MAD's zero-point and 300 K vibrations. The sheet is cut from the 2H crystal, as r²SCAN+rVV10 relaxes that. Its edges are the free sheet's in HSE06, each moved as spin–orbit coupling moves r²SCAN's. The code is our DFT code, but for the crystal, the spin–orbit shifts and the glass's ε∞, which are VASP's.", "check_against_measurements": {"summary": "This method failed its check, against 20 barriers for holes by photoemission on MoS₂ and WS₂ of one or more layers. A change of insulator was 1.31 eV off (root mean square), where 0.5 was allowed and predicting no change gives 1.28. The values were 1.0 eV off, and the worst, one each of TiO₂ and ZnO, 2.5 eV. Three changes of channel on silica were 0.95 eV off, against 0.57. Six conduction edges by internal photoemission were from 0.4 eV too low to 1.4 eV too high. These figures are from before hydrogen was tethered to the anions in the melt. The channel's gap, which the barrier for electrons subtracts, is unchecked, as are the density, the permittivity and the bonds.", "properties": {}}, "caveats": ["The barriers rest on the dipoles of the film's faces, which the potential and the assumed amount of hydrogen set, and the standard errors leave that out. The potential feels no long-range field, and nothing keeps a film unpolarised. So a stack's barriers are for the film's middle, between faces whose own can differ by 2 eV. An insulator that is grown on a sheet may meet it quite differently, and its screening of the sheet's gap isn't included.", "A stack has a gap if r²SCAN gives it over 0.3 eV at its one k-point. The others are averaged in, and the mean is unsound if they are the majority.", "By our own rule, a cell is partly crystallised if its cations' strongest Bragg peak is over half a perfect crystal's. Glassy ones have 0.15 to 0.4 of it, and some lie between.", "The hybrid's gaps of these glasses can miss those of real films by about 2 eV either way. Silica's is 9.9 eV against a measured 8.9 (Afanas'ev and Stesmans, 2000).", "The quick quench leaves defects in some films, such as molecules of water, or silicon with under four anions."], "this_stack": {"electron_barrier_ev": 1.896, "hole_barrier_ev": 0.616, "r2scan_gap_at_one_k_point_ev": 1.822}, "mean_of_all_stacks": {"electron_barrier_ev": 1.687, "hole_barrier_ev": 0.821, "percent_with_a_gap": 100.0}, "partly_crystallised": true, "strongest_bragg_peak_of_the_cations": 0.529, "closest_pair_across_without_hydrogen": {"atoms": "Se–O", "angstrom": 2.94}, "hydrogens_on_no_anion": 0, "oxygens_with_two_or_more_hydrogens": 0, "quench_ps": 13.8, "structure_from_learned_potential": {"lattice_angstrom": [[11.424, 0.0, 0.0], [-5.712, 9.894, 0.0], [0.0, 0.0, 23.218]], "sites_fractional": [["W", 0.1542, 0.6769, 0.0916], ["Se", 0.8209, 0.3431, 0.0189], ["Se", 0.8211, 0.3447, 0.1613], ["W", 0.3216, 0.0096, 0.0903], ["Se", 0.9893, 0.6777, 0.0188], ["Se", 0.9861, 0.677, 0.1622], ["W", 0.1549, 0.1774, 0.0888], ["Se", 0.8212, 0.8433, 0.0186], ["Se", 0.82, 0.8424, 0.1619], ["W", 0.3191, 0.5097, 0.0915], ["Se", 0.9867, 0.1766, 0.0176], ["Se", 0.9898, 0.1766, 0.1598], ["W", 0.4845, 0.8418, 0.092], ["Se", 0.1546, 0.5109, 0.0189], ["Se", 0.1519, 0.508, 0.1636], ["W", 0.4879, 0.3433, 0.0895], ["Se", 0.1546, 0.0092, 0.018], ["Se", 0.1546, 0.0113, 0.1609], ["W", 0.6537, 0.6773, 0.0903], ["Se", 0.3215, 0.3454, 0.0182], ["Se", 0.3212, 0.3419, 0.1615], ["W", 0.8216, 0.0092, 0.0902], ["Se", 0.4846, 0.6765, 0.0204], ["Se", 0.4871, 0.6756, 0.1629], ["W", 0.6537, 0.1774, 0.0906], ["Se", 0.3203, 0.842, 0.0194], ["Se", 0.3197, 0.8441, 0.1636], ["W", 0.8218, 0.5114, 0.09], ["Se", 0.4875, 0.1762, 0.0182], ["Se", 0.4882, 0.1772, 0.1613], ["W", 0.987, 0.8432, 0.0904], ["Se", 0.656, 0.5124, 0.0181], ["Se", 0.6539, 0.5099, 0.1616], ["W", 0.9881, 0.3438, 0.09], ["Se", 0.6521, 0.0088, 0.021], ["Se", 0.6549, 0.0104, 0.162], ["O", 0.0396, 0.9364, 0.6185], ["O", 0.1107, 0.488, 0.5345], ["O", 0.0804, 0.5476, 0.7828], ["O", 0.1586, 0.016, 0.4968], ["N", 0.3345, 0.1843, 0.3875], ["O", 0.2416, 0.5062, 0.33], ["N", 0.3603, 0.6729, 0.4266], ["Hf", 0.3816, 0.52, 0.3963], ["N", 0.5621, 0.7805, 0.3136], ["Hf", 0.429, 0.4166, 0.8128], ["Hf", 0.7272, 0.2013, 0.4044], ["N", 0.677, 0.9539, 0.8886], ["Y", 0.9367, 0.281, 0.5829], ["Hf", 0.4377, 0.3011, 0.5706], ["Hf", 0.0188, 0.3585, 0.4529], ["O", 0.0921, 0.2403, 0.6183], ["O", 0.5472, 0.0809, 0.8289], ["Hf", 0.742, 0.4237, 0.5171], ["Hf", 0.2563, 0.5559, 0.7615], ["O", 0.9212, 0.6318, 0.6444], ["N", 0.2242, 0.8536, 0.6528], ["N", 0.0258, 0.5469, 0.3072], ["Hf", 0.1811, 0.1706, 0.4423], ["Hf", 0.7538, 0.4661, 0.674], ["Y", 0.1068, 0.6258, 0.625], ["Y", 0.7979, 0.7458, 0.7555], ["Hf", 0.235, 0.3258, 0.68], ["O", 0.2081, 0.3688, 0.432], ["O", 0.6681, 0.57, 0.697], ["Hf", 0.769, 0.9666, 0.6903], ["N", 0.9404, 0.281, 0.3739], ["Hf", 0.1131, 0.9378, 0.7026], ["Hf", 0.6367, 0.1661, 0.6313], ["O", 0.8311, 0.2758, 0.8188], ["O", 0.3699, 0.5687, 0.8312], ["Hf", 0.9158, 0.0706, 0.3383], ["O", 0.7358, 0.2841, 0.7029], ["O", 0.8237, 0.5742, 0.4563], ["Hf", 0.7096, 0.5995, 0.8874], ["N", 0.5224, 0.6852, 0.5545], ["O", 0.5558, 0.3031, 0.6401], ["Y", 0.3221, 0.5025, 0.5312], ["O", 0.835, 0.4963, 0.7581], ["O", 0.9486, 0.97, 0.7282], ["O", 0.233, 0.9666, 0.3078], ["O", 0.3895, 0.4856, 0.727], ["N", 0.9924, 0.0195, 0.4083], ["Hf", 0.538, 0.8598, 0.4004], ["O", 0.5395, 0.5221, 0.348], ["O", 0.0093, 0.7732, 0.749], ["O", 0.3721, 0.8417, 0.3453], ["Y", 0.5436, 0.6328, 0.6502], ["O", 0.2704, 0.2747, 0.5212], ["N", 0.2087, 0.1554, 0.7161], ["Hf", 0.1655, 0.683, 0.492], ["O", 0.4816, 0.028, 0.5792], ["O", 0.8584, 0.1894, 0.2748], ["Hf", 0.7133, 0.7241, 0.3438], ["N", 0.703, 0.3474, 0.3645], ["O", 0.6241, 0.7045, 0.9136], ["O", 0.1689, 0.7938, 0.8558], ["Hf", 0.7549, 0.0732, 0.8142], ["O", 0.6321, 0.9439, 0.4876], ["O", 0.1902, 0.8246, 0.4239], ["O", 0.5162, 0.3291, 0.7681], ["Hf", 0.521, 0.8649, 0.5599], ["N", 0.8486, 0.843, 0.5162], ["O", 0.3713, 0.7822, 0.7728], ["Y", 0.9864, 0.8178, 0.4507], ["O", 0.8694, 0.7371, 0.8421], ["O", 0.552, 0.2941, 0.5073], ["Hf", 0.9926, 0.655, 0.8209], ["N", 0.8422, 0.5141, 0.8818], ["Y", 0.4136, 0.1688, 0.7113], ["O", 0.4707, 0.4986, 0.4678], ["Hf", 0.5548, 0.752, 0.8444], ["O", 0.5257, 0.047, 0.4048], ["O", 0.4564, 0.2792, 0.2777], ["N", 0.7052, 0.5654, 0.5636], ["N", 0.674, 0.8768, 0.7676], ["O", 0.2473, 0.2598, 0.8289], ["N", 0.6704, 0.7686, 0.4198], ["O", 0.9272, 0.0908, 0.8394], ["O", 0.7802, 0.3518, 0.5914], ["N", 0.1186, 0.3474, 0.7444], ["O", 0.7601, 0.0886, 0.6178], ["N", 0.9891, 0.1665, 0.5068], ["Hf", 0.5201, 0.3357, 0.3531], ["N", 0.2969, 0.125, 0.6023], ["Hf", 0.2122, 0.6572, 0.3612], ["Hf", 0.0407, 0.3639, 0.3022], ["O", 0.2827, 0.6361, 0.6785], ["O", 0.5521, 0.4085, 0.8754], ["Hf", 0.6461, 0.6606, 0.5009], ["O", 0.287, 0.9711, 0.7569], ["N", 0.0583, 0.7445, 0.5388], ["O", 0.8326, 0.8966, 0.3005], ["O", 0.616, 0.6168, 0.8118], ["O", 0.5456, 0.845, 0.6499], ["O", 0.8704, 0.6874, 0.3571], ["N", 0.0604, 0.5497, 0.4225], ["Y", 0.6704, 0.3241, 0.8239], ["O", 0.382, 0.4306, 0.612], ["Hf", 0.8794, 0.7485, 0.5902], ["Hf", 0.2638, 0.9353, 0.5742], ["Hf", 0.3857, 0.8504, 0.6915], ["O", 0.8597, 0.146, 0.7324], ["O", 0.0998, 0.2133, 0.3018], ["Hf", 0.1109, 0.1062, 0.5676], ["Hf", 0.9303, 0.3598, 0.7417], ["O", 0.4131, 0.8039, 0.8853], ["O", 0.5183, 0.0499, 0.6959], ["Hf", 0.0758, 0.1657, 0.7833], ["Hf", 0.8349, 0.9888, 0.47], ["Hf", 0.3554, 0.9133, 0.8257], ["O", 0.7461, 0.0278, 0.3877], ["Y", 0.2462, 0.1461, 0.2805], ["O", 0.771, 0.8082, 0.6481], ["O", 0.9939, 0.4232, 0.6587], ["Hf", 0.8828, 0.5249, 0.3787], ["N", 0.8225, 0.3016, 0.4772], ["Hf", 0.3278, 0.9852, 0.3785], ["N", 0.3185, 0.7747, 0.5486], ["H", 0.6084, 0.8586, 0.2851], ["H", 0.8305, 0.1539, 0.2365], ["H", 0.471, 0.7191, 0.2949], ["H", 0.02, 0.5922, 0.2701], ["H", 0.3292, 0.7254, 0.8963], ["H", 0.7486, 0.9476, 0.9119], ["H", 0.6111, 0.9598, 0.9158], ["H", 0.8684, 0.4625, 0.9098]]}, "structure_after_r2scan": {"lattice_angstrom": [[11.424, 0.0, 0.0], [-5.712, 9.894, 0.0], [0.0, 0.0, 23.218]], "sites_fractional": [["W", 0.12, 0.6244, 0.0937], ["Se", 0.7866, 0.291, 0.0189], ["Se", 0.7853, 0.2929, 0.1623], ["W", 0.2876, 0.9575, 0.092], ["Se", 0.9572, 0.6271, 0.0202], ["Se", 0.9517, 0.6242, 0.1644], ["W", 0.1215, 0.1243, 0.0899], ["Se", 0.7893, 0.7907, 0.02], ["Se", 0.7862, 0.7903, 0.164], ["W", 0.2867, 0.4576, 0.0926], ["Se", 0.9529, 0.1237, 0.0185], ["Se", 0.9555, 0.1219, 0.1613], ["W", 0.4517, 0.789, 0.0935], ["Se", 0.1206, 0.4588, 0.0207], ["Se", 0.1176, 0.4537, 0.1651], ["W", 0.4552, 0.2914, 0.0904], ["Se", 0.1209, 0.9563, 0.0192], ["Se", 0.122, 0.9602, 0.1639], ["W", 0.6202, 0.6251, 0.0915], ["Se", 0.2881, 0.2933, 0.0187], ["Se", 0.2886, 0.2897, 0.1622], ["W", 0.7871, 0.9562, 0.0913], ["Se", 0.4518, 0.6242, 0.0204], ["Se", 0.4539, 0.623, 0.1648], ["W", 0.6194, 0.1246, 0.0914], ["Se", 0.2861, 0.789, 0.021], ["Se", 0.2866, 0.7918, 0.1656], ["W", 0.7881, 0.4598, 0.0908], ["Se", 0.4531, 0.1229, 0.0188], ["Se", 0.4542, 0.1254, 0.1633], ["W", 0.9547, 0.7919, 0.0926], ["Se", 0.6225, 0.461, 0.0187], ["Se", 0.6209, 0.458, 0.1629], ["W", 0.9525, 0.2898, 0.0912], ["Se", 0.617, 0.9546, 0.0217], ["Se", 0.6213, 0.9587, 0.1641], ["O", 0.0512, 0.9522, 0.6181], ["O", 0.1209, 0.5037, 0.5342], ["O", 0.0871, 0.5602, 0.7832], ["O", 0.1719, 0.0315, 0.4965], ["N", 0.3416, 0.1982, 0.3854], ["O", 0.2543, 0.5197, 0.3291], ["N", 0.3741, 0.6871, 0.425], ["Hf", 0.391, 0.532, 0.3951], ["N", 0.569, 0.7883, 0.3129], ["Hf", 0.4352, 0.4303, 0.8112], ["Hf", 0.7363, 0.2141, 0.406], ["N", 0.6845, 0.9676, 0.8889], ["Y", 0.9469, 0.297, 0.5826], ["Hf", 0.4496, 0.32, 0.569], ["Hf", 0.0302, 0.3735, 0.4534], ["O", 0.1024, 0.2565, 0.6176], ["O", 0.5568, 0.0941, 0.8291], ["Hf", 0.7545, 0.4409, 0.5165], ["Hf", 0.2641, 0.5715, 0.7615], ["O", 0.9291, 0.6478, 0.6444], ["N", 0.2338, 0.8708, 0.6527], ["N", 0.0388, 0.5606, 0.307], ["Hf", 0.19, 0.1843, 0.4424], ["Hf", 0.7611, 0.4818, 0.6737], ["Y", 0.115, 0.6424, 0.625], ["Y", 0.8071, 0.7611, 0.755], ["Hf", 0.2434, 0.34, 0.68], ["O", 0.219, 0.3831, 0.4318], ["O", 0.6756, 0.5854, 0.6967], ["Hf", 0.7763, 0.9811, 0.6907], ["N", 0.9489, 0.292, 0.3749], ["Hf", 0.1223, 0.9523, 0.7029], ["Hf", 0.647, 0.1828, 0.6302], ["O", 0.8382, 0.2916, 0.8181], ["O", 0.3765, 0.5828, 0.8311], ["Hf", 0.9229, 0.0812, 0.3372], ["O", 0.7431, 0.2997, 0.7027], ["O", 0.8455, 0.5926, 0.4562], ["Hf", 0.7141, 0.6117, 0.8853], ["N", 0.5305, 0.7009, 0.5537], ["O", 0.5664, 0.3196, 0.6387], ["Y", 0.331, 0.5161, 0.5304], ["O", 0.8426, 0.5125, 0.7574], ["O", 0.9562, 0.9838, 0.7281], ["O", 0.2435, 0.977, 0.3079], ["O", 0.3969, 0.5027, 0.7265], ["N", 0.0024, 0.0328, 0.4076], ["Hf", 0.5484, 0.8744, 0.3992], ["O", 0.5502, 0.5346, 0.348], ["O", 0.0189, 0.7888, 0.7498], ["O", 0.3842, 0.8577, 0.3448], ["Y", 0.5508, 0.6483, 0.6503], ["O", 0.2814, 0.2899, 0.5205], ["N", 0.2161, 0.17, 0.7167], ["Hf", 0.173, 0.6973, 0.4922], ["O", 0.4918, 0.0458, 0.5785], ["O", 0.8721, 0.2065, 0.2737], ["Hf", 0.7238, 0.7364, 0.3426], ["N", 0.7143, 0.3606, 0.3656], ["O", 0.6256, 0.711, 0.9146], ["O", 0.176, 0.8063, 0.8553], ["Hf", 0.7629, 0.0893, 0.8144], ["O", 0.643, 0.9586, 0.4868], ["O", 0.1985, 0.8365, 0.4233], ["O", 0.5203, 0.3413, 0.766], ["Hf", 0.5305, 0.8818, 0.5596], ["N", 0.8607, 0.8603, 0.5161], ["O", 0.3812, 0.7974, 0.7736], ["Y", 0.9966, 0.8321, 0.4507], ["O", 0.8757, 0.7496, 0.8417], ["O", 0.565, 0.3114, 0.5056], ["Hf", 0.9997, 0.6684, 0.8205], ["N", 0.8462, 0.5263, 0.882], ["Y", 0.4208, 0.182, 0.7081], ["O", 0.4822, 0.5137, 0.4677], ["Hf", 0.5611, 0.7654, 0.8445], ["O", 0.5343, 0.0606, 0.4062], ["O", 0.4689, 0.2921, 0.278], ["N", 0.7127, 0.5796, 0.5625], ["N", 0.6809, 0.8905, 0.7679], ["O", 0.254, 0.2769, 0.8305], ["N", 0.6869, 0.7864, 0.4187], ["O", 0.935, 0.1076, 0.8397], ["O", 0.7915, 0.3695, 0.5909], ["N", 0.1266, 0.361, 0.744], ["O", 0.7693, 0.1044, 0.6168], ["N", 0.0028, 0.1817, 0.5057], ["Hf", 0.532, 0.3496, 0.3535], ["N", 0.3087, 0.1445, 0.6028], ["Hf", 0.2241, 0.672, 0.3603], ["Hf", 0.0521, 0.3771, 0.3043], ["O", 0.2898, 0.6532, 0.6788], ["O", 0.5566, 0.4204, 0.8735], ["Hf", 0.6547, 0.6775, 0.5007], ["O", 0.2985, 0.9849, 0.7561], ["N", 0.0689, 0.7617, 0.5394], ["O", 0.8403, 0.909, 0.2986], ["O", 0.6228, 0.6317, 0.811], ["O", 0.5531, 0.8594, 0.6495], ["O", 0.8786, 0.697, 0.3547], ["N", 0.0746, 0.5637, 0.4215], ["Y", 0.675, 0.3363, 0.8216], ["O", 0.3918, 0.4472, 0.6114], ["Hf", 0.8883, 0.7654, 0.5906], ["Hf", 0.2737, 0.9525, 0.5736], ["Hf", 0.3943, 0.8664, 0.6924], ["O", 0.8653, 0.1603, 0.732], ["O", 0.1085, 0.225, 0.3014], ["Hf", 0.1212, 0.1219, 0.5676], ["Hf", 0.938, 0.3742, 0.7414], ["O", 0.4198, 0.8168, 0.8861], ["O", 0.5288, 0.0653, 0.6943], ["Hf", 0.0849, 0.1808, 0.7842], ["Hf", 0.8451, 0.0034, 0.4697], ["Hf", 0.3633, 0.9274, 0.8261], ["O", 0.7539, 0.0416, 0.3852], ["Y", 0.2574, 0.1588, 0.2851], ["O", 0.7798, 0.8231, 0.6478], ["O", 0.0029, 0.4384, 0.6585], ["Hf", 0.8941, 0.538, 0.3781], ["N", 0.8346, 0.3161, 0.4778], ["Hf", 0.3378, 0.9974, 0.3791], ["N", 0.3295, 0.7938, 0.547], ["H", 0.6154, 0.8668, 0.2847], ["H", 0.8541, 0.1715, 0.2351], ["H", 0.4776, 0.7265, 0.2945], ["H", 0.0302, 0.6074, 0.2711], ["H", 0.3349, 0.7361, 0.8944], ["H", 0.7552, 0.9621, 0.9132], ["H", 0.6189, 0.9771, 0.9148], ["H", 0.8722, 0.4667, 0.905]]}, "definitions": "The barrier for holes is the channel's valence edge less the insulator's, and that for electrons is the insulator's conduction edge less the channel's. By our own rule, the glass's valence edge passes over one filled level for every 20 anions, which in oxides usually puts it 0.2 to 0.7 eV under the highest, and with nitrogen can put it further. Its conduction edge passes over up to as many empty levels that are spread over fewer than ten atoms.", "run_times": ["r²SCAN and HSE06 on the channel in our DFT code, 2 runs (3 to 12 atoms): 24 to 45 s each on 16 vCPUs (AMD EPYC, Intel Xeon).", "melt, quench and vibrations of the glass with PET-MAD, 6 runs (106 atoms): 1,800 to 2,693 s each on 4 vCPUs (AMD EPYC).", "r²SCAN relaxation of the glass in our DFT code, 6 runs (106 atoms): 135 to 585 s each on 16 vCPUs (AMD EPYC).", "levels of the glass in our DFT code, once with HSE06 and twice with dielectric-dependent PBE0, 6 runs (106 atoms): 565 to 1,145 s each on 16 vCPUs (AMD EPYC).", "melt and quench of the film with PET-MAD, 16 runs (131 atoms): 1,920 to 2,799 s each on 4 vCPUs (AMD EPYC).", "relaxation of the sheet on the film with PET-MAD and D3, 16 runs (167 atoms): 515 to 703 s each on 4 vCPUs (AMD EPYC).", "r²SCAN+rVV10 relaxation of the stack in our DFT code, 16 runs (167 atoms): 125 to 230 s each on 16 vCPUs (AMD EPYC)."]}